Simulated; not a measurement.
{"conductor": "NiSi (MnP type)", "space_group": "Pnma", "boundary": "(110) twin boundary", "disorientation_deg": 67, "guest": "P in place of Si", "series": ["The resistance that guests add to the (110) twin boundary of NiSi (MnP type)", "The resistance that P adds to conductors' grain boundaries"], "method": "Landauer transmission at zero bias between two semi-infinite perfect crystals, from plane-wave PAW DFT in our DFT code, in r²SCAN, PBEsol and LAK (the meta-GGA of Lebeda, Aschebrock and Kümmel), all on one structure. The junction's potential comes from a slab of 138 atoms, with about 15 Å or more of each crystal, k-points that span 38 Å or more, a Gaussian smearing of 0.1 eV and no search for lower electronic states. Each crystal's potential comes from a bulk run of its own. The plane waves fade out smoothly around 480 eV in r²SCAN, 360 eV in PBEsol and 570 eV in LAK. The conductance per area, G, is averaged over the electrons' energies at 300 K, with the atoms at rest, and is summed over 1,133 inequivalent k-points in r²SCAN, which the program refined. With G₁ and G₂ the perfect crystals' ballistic conductances, the specific resistance is 1/G − (1/G₁ + 1/G₂)/2, a formula that takes the arriving electrons' directions to be randomised. 1 fΩ m² is 10⁻¹⁵ Ω m². Those sizes and methods are of the cell with 2.94 guests per nm². The clean boundary has the same cutoffs, in its own repeat.", "structure_found_by": "The clean boundary is flat, ordered and at 0 K. 999 trials on interatomic potentials, ranked by the learned potential PET-MAD, proposed its forms, at the crystal's own composition. r²SCAN relaxed the best in a periodic bicrystal, whose boundaries are about 13 Å apart, and this is the lowest that ended soundly, or the simplest that ties with it. It was then set between two perfect crystals at r²SCAN's lattice, which were held at the offset of that bicrystal's grains, and r²SCAN relaxed the 18 Å between them again, in a slab with about 7 Å or more of each. At 1.47 guests per nm², a learned potential proposed the guest's sites, r²SCAN relaxed 5 of them, and the lowest sound one was taken. Each denser cell starts from that site in a smaller repeat, with no new search, so it needn't be the lowest form at its coverage, and whether it would form wasn't calculated. Every cell was relaxed as a bicrystal with guests at one of its two boundaries, whose grains could part and slide, and then between perfect crystals as the clean one was. The guests are an ordered array, and not a random one. The dilute guest had no moment over 0.1 μB, so no cell has spin.", "tests": "On 15 ordered grain boundaries in 11 conductors, 25 Å of each crystal in the slab changed the resistance by at most 0.5%. Relaxing a region about 10 Å thicker around each of those boundaries changed its resistance by at most 2%. As a second code, SIESTA with TBtrans repeated 200 of our smaller ordered boundaries in PBEsol, on the same structures and by the same formula. Of those, 95 had a guest, and 183 were drawn at random. It gave no result on 2 more. Our DFT code's whole resistance differed from SIESTA's by a median 1.3%, and by at most 20%. In seven null tests, in which the guest was the host's own atom in a shaken supercell, the resistance came within 1.5% of the clean boundary's, and our margin for a real change is twice that. Without the refined run, what the guests add in the main method moved by a median 0.2% of the clean boundary's resistance, and by at most 3%, in 51 cells of 19 cases. A null test at copper's coherent twin was then 3.6% off, so without that run the margin is 7% at a boundary that reflects under a tenth.", "lab_check": "We found no usable measurement of what a known amount of an impurity adds to a boundary's resistance. On elemental metals' clean boundaries this method missed its lab check, as in earlier studies, since real polycrystals resisted up to several times as much.", "the_dilute_site": {"about": "In r²SCAN, PBEsol and RPBE, on r²SCAN's structures, scaled to each method's lattice, at a fixed length and at 0 K. A negative energy favours the boundary over the guest's lowest such site in the bulk. In 20 tests, twice the area moved such an energy by about 0.04 eV on average (3 to 6% of the mean size), and by 0.2 eV at most. The lab check above isn't of these energies.", "sort": "in place of Si", "distance_from_the_boundary's_plane_A": 2.22, "segregation_energy_eV": {"r²SCAN": -0.1, "PBEsol": -0.07, "RPBE": -0.08}}, "by_coverage": [{"guests_per_nm2": 1.47, "guests'_spacing_along_their_rows_and_between_those_A": [8.3, 8.2], "doubts": ["Some of these results are doubtful; see the notes after them."], "results": {"r²SCAN": {"specific_resistance_fOhm_m2": 1.17, "conductance_per_fOhm_m2": 0.3546, "perfect_crystal's_ballistic_conductance_per_fOhm_m2": 0.605, "percent_of_channels_reflected": 41.4, "program's_estimate_of_the_k_sum's_error_in_the_conductance_percent": 0.7}, "PBEsol": {"specific_resistance_fOhm_m2": 1.14, "conductance_per_fOhm_m2": 0.3624, "perfect_crystal's_ballistic_conductance_per_fOhm_m2": 0.617, "percent_of_channels_reflected": 41.3, "program's_estimate_of_the_k_sum's_error_in_the_conductance_percent": 0.7}, "LAK": {"specific_resistance_fOhm_m2": 1.19, "conductance_per_fOhm_m2": 0.3496, "perfect_crystal's_ballistic_conductance_per_fOhm_m2": 0.599, "percent_of_channels_reflected": 41.6, "program's_estimate_of_the_k_sum's_error_in_the_conductance_percent": 0.7}}, "clean_boundary's_specific_resistance_fOhm_m2": {"r²SCAN": 1.17, "PBEsol": 1.15, "LAK": 1.19}, "added_resistance_fOhm_m2": {"r²SCAN": 0.0, "PBEsol": -0.01, "LAK": 0.0}, "added_as_percent_of_the_clean": {"r²SCAN": 0, "PBEsol": -1, "LAK": 0}, "agreement": "The change is within our margin of 3% in every method.", "in_r²SCAN": {"guest's_neighbours_within_1.25_times_its_shortest_bonds_A": {"Ni": [2.23, 2.3, 2.3, 2.33, 2.37, 2.44], "Si": [2.58, 2.67]}, "widening_over_the_clean_boundary_A": 0.0, "grains'_slide_from_the_start_A": 0.01, "largest_change_in_a_distance_under_3.5_A_from_the_start_A": 0.01, "guest's_Bader_charge_e": -0.42}, "notes_on_the_results": {"doubts": ["In r²SCAN and PBEsol and LAK this cell or the clean one lacks the second, refined self-consistent run, so their difference is less sure."]}}, {"guests_per_nm2": 2.94, "guests'_spacing_along_their_rows_and_between_those_A": [5.6, 6.1], "doubts": ["Some of these results are doubtful; see the notes after them."], "results": {"r²SCAN": {"specific_resistance_fOhm_m2": 1.23, "conductance_per_fOhm_m2": 0.3465, "perfect_crystal's_ballistic_conductance_per_fOhm_m2": 0.605, "percent_of_channels_reflected": 42.7, "program's_estimate_of_the_k_sum's_error_in_the_conductance_percent": 0.6}, "PBEsol": {"specific_resistance_fOhm_m2": 1.19, "conductance_per_fOhm_m2": 0.356, "perfect_crystal's_ballistic_conductance_per_fOhm_m2": 0.616, "percent_of_channels_reflected": 42.3, "program's_estimate_of_the_k_sum's_error_in_the_conductance_percent": 0.6}, "LAK": {"specific_resistance_fOhm_m2": 1.27, "conductance_per_fOhm_m2": 0.3403, "perfect_crystal's_ballistic_conductance_per_fOhm_m2": 0.599, "percent_of_channels_reflected": 43.2, "program's_estimate_of_the_k_sum's_error_in_the_conductance_percent": 0.6}}, "clean_boundary's_specific_resistance_fOhm_m2": {"r²SCAN": 1.17, "PBEsol": 1.15, "LAK": 1.19}, "added_resistance_fOhm_m2": {"r²SCAN": 0.06, "PBEsol": 0.04, "LAK": 0.08}, "added_as_percent_of_the_clean": {"r²SCAN": 5, "PBEsol": 3, "LAK": 7}, "agreement": "All 3 methods with a value have it raise the resistance, by 3% to 7%.", "in_r²SCAN": {"guest's_neighbours_within_1.25_times_its_shortest_bonds_A": {"Ni": [2.23, 2.3, 2.3, 2.32, 2.38, 2.45], "Si": [2.57, 2.68]}, "widening_over_the_clean_boundary_A": 0.0, "grains'_slide_from_the_start_A": 0.05, "largest_change_in_a_distance_under_3.5_A_from_the_start_A": 0.06, "guest's_Bader_charge_e": -0.42}, "notes_on_the_results": {"doubts": ["In r²SCAN and PBEsol and LAK this cell or the clean one lacks the second, refined self-consistent run, so their difference is less sure."]}}], "the_boundary": {"about": "In r²SCAN, for the clean boundary in the periodic bicrystal. A bond joins unlike atoms within 2.94 Å. An atom is disturbed if its neighbours lie, as a root mean square, over a tenth of the shortest bond from their places in either grain.", "lattice_constants_A": [5.111, 3.345, 5.569], "energy_J_m2": 0.647, "excess_volume_A3_per_A2": -0.05, "repeat's_area_A2": 34.0, "the_boundary's_plane_is": "a glide plane", "disturbed_atoms_per_nm2": 35.3, "net_bonds_missing_per_nm2": 0.0, "shortest_distances_A": {"bicrystal": {"Ni–Ni": 2.6, "Ni–Si": 2.25, "Si–Si": 2.5}, "bulk": {"Ni–Ni": 2.64, "Ni–Si": 2.26, "Si–Si": 2.65}}}, "structure_at_2.94_guests_per_nm2": {"guest's_place_among_the_atoms_between_counted_from_0": 19, "repeat_in_the_plane_A": [[5.5689, 0.0, 0.0], [0.0, 6.1081, 0.0]], "lower_crystal": {"fills_the_heights_below_A": 3.466, "vectors_A": [[5.5689, 0.0, 0.0], [0.0, 6.1081, 0.0], [0.0, -1.8314, 2.7987]], "atoms_A": [["Ni", 8.013, 5.076, 5.587], ["Ni", 5.229, 6.233, 8.342], ["Ni", 5.909, 8.371, 9.742], ["Ni", 8.694, 7.214, 6.986], ["Si", 4.641, 5.808, 6.066], ["Si", 7.426, 5.501, 7.863], ["Si", 9.282, 7.639, 9.263], ["Si", 6.497, 7.946, 7.465]]}, "atoms_between_A": [["Si", 3.72, 5.205, 3.669], ["Ni", 0.344, 5.928, 4.153], ["Ni", 3.132, 2.952, 4.176], ["Si", 0.937, 3.684, 4.667], ["Si", 1.867, 1.234, 5.059], ["Ni", 5.229, 1.977, 5.523], ["Ni", 2.45, 5.09, 5.592], ["Si", 4.658, 5.824, 6.089], ["Si", 3.716, 3.372, 6.449], ["Ni", 0.334, 4.101, 6.969], ["Ni", 3.127, 1.109, 7.003], ["Si", 0.921, 1.831, 7.424], ["Si", 1.852, 5.515, 7.864], ["Ni", 2.427, 3.263, 8.354], ["Ni", 5.248, 0.119, 8.392], ["Si", 4.603, 4.006, 8.888], ["Si", 3.698, 1.563, 9.252], ["Ni", 0.328, 2.297, 9.652], ["Ni", 3.104, 5.438, 9.797], ["P", 0.947, 0.018, 10.307], ["Si", 1.826, 3.725, 10.584], ["Ni", 2.391, 1.483, 11.165], ["Ni", 5.238, 4.429, 11.18], ["Si", 4.535, 2.246, 11.545], ["Si", 3.744, 5.938, 12.138], ["Ni", 3.083, 3.723, 12.5], ["Ni", 0.309, 0.649, 12.509], ["Si", 0.956, 2.873, 12.941], ["Si", 1.761, 5.287, 13.519], ["Ni", 2.465, 1.353, 13.816], ["Ni", 5.187, 4.567, 13.859], ["Si", 4.629, 0.713, 14.449], ["Si", 3.686, 3.099, 14.75], ["Ni", 0.356, 2.42, 15.254], ["Ni", 3.124, 5.384, 15.39], ["Si", 0.912, 4.644, 15.802], ["Si", 1.859, 1.01, 16.146], ["Ni", 5.231, 0.256, 16.685], ["Ni", 2.45, 3.233, 16.721], ["Si", 4.633, 2.518, 17.163], ["Si", 3.723, 4.938, 17.617], ["Ni", 0.348, 4.213, 18.063], ["Ni", 3.128, 1.09, 18.085], ["Si", 0.939, 0.364, 18.591], ["Si", 1.868, 2.804, 18.984], ["Ni", 5.234, 2.077, 19.447], ["Ni", 2.448, 5.072, 19.519], ["Si", 4.65, 4.33, 19.993], ["Si", 3.722, 0.674, 20.379], ["Ni", 0.348, 6.049, 20.869], ["Ni", 3.131, 2.919, 20.904], ["Si", 0.933, 2.194, 21.377]], "upper_crystal": {"fills_the_heights_above_A": 21.582, "vectors_A": [[-5.5689, 0.0, 0.0], [0.0, -6.1081, 0.0], [0.0, 1.8314, 2.7987]], "atoms_A": [["Ni", -2.443, 1.085, 18.105], ["Ni", 0.341, -0.072, 20.861], ["Ni", -0.339, -2.21, 22.26], ["Ni", -3.124, -1.053, 19.504], ["Si", 0.929, 0.353, 18.584], ["Si", -1.856, 0.66, 20.382], ["Si", -3.712, -1.478, 21.781], ["Si", -0.927, -1.785, 19.983]]}}, "run_times": ["r²SCAN relaxation between two leads, in our DFT code (92 atoms): 12 s on one H200.", "r²SCAN relaxation of a bicrystal and its third vector, in our DFT code (144 atoms): 105 s on 32 vCPUs (Intel Xeon).", "r²SCAN relaxation of a bicrystal and its third vector, in our DFT code (144 atoms): 18 s on one H200.", "r²SCAN relaxation between two leads, in our DFT code, 2 runs (92 to 184 atoms): 144 to 310 s each on 32 vCPUs (AMD EPYC, Intel Xeon).", "r²SCAN transmission in our DFT code, 3 runs (138 to 276 atoms): 1,313 to 4,754 s each on 32 vCPUs (AMD EPYC, AMD EPYC 9755).", "PBEsol transmission in our DFT code, 3 runs (138 to 276 atoms): 1,911 to 7,147 s each on 32 vCPUs (AMD EPYC, Intel Xeon).", "transmission in our DFT code, with no result as it passed its time limit: 36,004 s on 32 vCPUs (Intel Xeon).", "LAK transmission in our DFT code (276 atoms): 825 s on one H100.", "LAK transmission in our DFT code, 2 runs (138 atoms): 2,351 to 4,557 s each on 32 vCPUs (AMD EPYC, Intel Xeon).", "r²SCAN relaxation of a bicrystal and its third vector, in our DFT code, 2 runs (72 atoms): 42 to 164 s each on 16 vCPUs (AMD EPYC, Intel Xeon)."]}